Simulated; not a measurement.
{"formula": "RbNa2Np2O7", "space_group": "P-1", "property": "relaxed structure and formation energy", "method": {"name": "r²SCAN+U (U = 1 eV on Np)", "program": "dft", "known_error": "On 18 oxides and halides of Np and Pu in our tests, each left out of the fit of its elements' energies, it missed measured formation enthalpies by 0.04 eV per atom on average, but, partly against estimated enthalpies, it put some halides 0.05 to 0.27 too low."}, "notes": ["A learned potential took the relaxation's first steps, and DFT finished it. No distortion of lower symmetry was looked for, except any that an order of spins or orbitals brings, so the crystal may be unstable against one.", "The values with spin–orbit coupling rest on a further run, with no atom moved and the spins started along c. All the others leave it out.", "The hull is built from a list of measured and predicted phases of these elements, in the same method. Most of those were relaxed by a learned potential and then loosely by DFT, which in a few left the potential's cell as it was.", "The energies of the metals with a U, and of O₂, F₂ and Cl₂, each have a shift that is fitted to measured formation enthalpies.", "A label such as Na1 counts that element's sites, in the structure's order.", "The formation energy is relative to bcc Rb, bcc Na, Np's fitted energy and O₂'s fitted energy.", "Our list of phases has no other structure of this formula, so none was compared.", "The moments on neptunium are the spins alone, without the orbital moment, which opposes the spin and is usually as large or larger. The real moments on neptunium, and their order, may be quite different, or they may vanish.", "Neptunium has no stable isotope, so this crystal is radioactive.", "The formation energy isn't corrected for spin–orbit coupling.", "In our tests on NpO₂ and PuO₂, the gap in r²SCAN+U was 0.9 to 1.4 eV too narrow (against the measured gaps in McCleskey et al., J. Appl. Phys. 113, 013515, 2013).", "With spin–orbit coupling a gap in r²SCAN+U is usually too narrow, so it needn't be nearer the real one than the gap without.", "r²SCAN+U can choose the wrong magnetic order, or give one to a crystal that really has none.", "With a U, an order of the f orbitals can distort a crystal far more than it really does."], "caution": "Some of these results are doubtful; see the notes after them.", "values": {"formation_energy_eV_per_atom": -2.715, "energy_above_hull_meV_per_atom": 50, "band_gap_eV": 1.73, "gap_is_direct": false, "least_direct_gap_eV": 1.87, "density_g_per_cm3": 6.52, "volume_Å3_per_atom": 15.22, "magnetic_order": "antiferromagnetic", "kind_of_order_is_decided_in_this_method": false, "net_moment_μB_per_formula_unit": 0.0, "band_gap_with_spin_orbit_eV": 1.5, "dimensions_of_bonding": 3, "is_polar": false, "nearest_neighbours_Å": {"Np–O": 1.93, "Na–O": 2.26, "Rb–O": 3.04}, "neighbours": {"Rb": "12 O at 3.04 to 3.08 Å [RbO₁₂ cuboctahedron]", "Na1 and Na2": "6 O (4 at 2.26 to 2.33 and 2 at 2.70 to 2.73 Å)", "Np1": "6 O at 1.99 to 2.31 Å [NpO₆ octahedron, uneven bonds]", "Np2": "6 O (2 at 1.93 to 1.99 and 4 at 2.26 to 2.29 Å, the nearest two 180° apart) [NpO₆ octahedron, uneven bonds]", "O1 and O7": "1 Np at 1.93 to 1.99 Å and 4 Na at 2.26 to 2.33 Å", "O2, O3, O5 and O6": "2 Np at 2.05 to 2.29 Å (179 to 180° apart), 1 Na at 2.70 to 2.73 Å and 2 Rb at 3.04 to 3.07 Å", "O4": "2 Np at 1.99 and 2.31 Å (180° apart) and 4 Rb (2 at 3.06, 1 at 3.07 and 1 at 3.08 Å)"}, "shortest_distances_of_other_pairs_Å": {"Na–Na": 3.02, "Na–Np": 3.43, "Rb–Np": 3.73}, "lowest_mixture_of_other_formulas": [{"formula": "Na2NpO4", "space_group": "Pbam", "share_of_atoms": 0.583, "formation_energy_eV_per_atom": -2.627, "structure_is_by_analogy": true}, {"formula": "Rb2NpO4", "space_group": "I4/mmm", "share_of_atoms": 0.292, "formation_energy_eV_per_atom": -2.655, "structure_is_from": "the Materials Project"}, {"formula": "NpO2", "space_group": "Fm-3m", "share_of_atoms": 0.125, "formation_energy_eV_per_atom": -3.662, "structure_is_from": "the Materials Project"}], "energy_above_that_mixture_meV_per_atom": 50}, "structure": {"cell": {"a": 6.128, "b": 6.133, "c": 10.179, "alpha": 89.78, "beta": 72.71, "gamma": 89.94}, "sites": [["Rb", "2i", 0.2497, 0.2498, 0.0001], ["Na", "2i", 0.2464, 0.0001, 0.4995], ["Na", "2i", 0.2469, 0.4996, 0.4994], ["Np", "2i", 0.1383, 0.7501, 0.2232], ["Np", "2i", 0.3598, 0.7499, 0.7802], ["O", "2i", 0.0353, 0.7501, 0.4282], ["O", "2i", 0.0968, 0.4856, 0.7793], ["O", "2i", 0.099, 0.0116, 0.7798], ["O", "2i", 0.2571, 0.7509, 0.9852], ["O", "2i", 0.3754, 0.9861, 0.2215], ["O", "2i", 0.3776, 0.5117, 0.2222], ["O", "2i", 0.4596, 0.749, 0.5817]], "relaxed_in": "r²SCAN+U (U = 1 eV on Np)", "before_relaxation": {"source": "a calculated one from the Alexandria database", "space_group": "I4/mmm", "cell": {"a": 4.323, "c": 19.796}, "sites": [["Rb", "2a", 0, 0, 0], ["Na", "4d", 0, 0.5, 0.25], ["Np", "4e", 0, 0, 0.3914], ["O", "2b", 0, 0, 0.5], ["O", "4e", 0, 0, 0.2913], ["O", "8g", 0, 0.5, 0.1088]]}}, "notes_on_the_results": {"notes": ["The crystal's structure is within 0.1 Å of space group Cmcm.", "The crystal's relaxation began in space group I4/mmm with 12 atoms in the primitive cell, and didn't keep that symmetry.", "Through its 6 O, each Na shares edges with 4 Na and 4 Np, and corners with 4 Na (Na–O–Na 140 to 144°). Through its 6 O, each Np shares edges with 4 Na, and corners with 5 Np (Np–O–Np 179 to 180°). That count leaves out Rb.", "The magnetic order is undecided, since the lowest states are too close to rank with confidence.", "The gap depends on the order: in r²SCAN+U and on the same k-points, another state, with a net moment of 1.0 μB per formula unit, has a gap that is 0.09 eV wider.", "Occupations of the f shells' natural orbitals, out of 1 for each spin, with U = 1 eV on Np: Np2, majority 0.99, 0.98, 0.45, 0.19, 0.18, 0.08, 0.07 and minority 0.29, 0.15 × 2, 0.08 × 2, 0.04, 0.00; Np1, majority 1.00, 0.38, 0.37, 0.33, 0.16, 0.14 × 2 and minority 0.27, 0.26, 0.21, 0.14, 0.13, 0.12, 0.00. These 5f orbitals are found without spin–orbit coupling, which would mix them, so the real states are combinations of them.", "The electrons with a U may settle in several states, and this is the lowest that a search found in this cell. The orbitals with a U have less symmetry than the starting structure, and the atoms were free to follow.", "The band gap is indirect, from the zone-boundary point k = (0.5, 0.5, 0.5) to Γ. The least direct gap lies at the zone-boundary point k = (0.5, 0.5, 0.5). Here k is in the reciprocal axes of the conventional cell."]}, "run_times": {"relaxation_and_ground_state": ["The learned potential PET-OMat, first guess at the structure, which DFT may not use (12 atoms): 7 s on 4 vCPUs (Intel Xeon).", "r²SCAN+U single point, 11 runs: from 26 s (12 atoms, 64 k-points, spin-polarised) to 1.8 min (24 atoms, 12 k-points, spin-polarised, light settings) on 4 vCPUs (Intel Xeon), summing to 14 min.", "r²SCAN+U single point, 15 runs (spin-polarised): from 17 s (12 atoms, 64 k-points) to 2.6 min (24 atoms, 64 k-points, light settings) on 16 vCPUs (Intel Xeon), summing to 15 min.", "r²SCAN+U search for the lowest filling of the orbitals, 3 runs (spin-polarised, light settings): from 2.1 min (12 atoms, 20 k-points) to 4.1 min (12 atoms, 25 k-points) on 4 vCPUs (Intel Xeon), summing to 8.4 min.", "r²SCAN+U relaxation, 9 runs (spin-polarised): from 2.3 min (12 atoms, 200 k-points, 9 steps) to 18 min (24 atoms, 60 k-points, 22 steps) on 16 vCPUs (Intel Xeon), summing to 75 min.", "r²SCAN+U single point with band energies, 3 runs (24 atoms, spin-polarised): from 71 s (24 k-points, bands at 14 k-points) to 4.4 min (96 k-points, bands at 124 k-points) on 16 vCPUs (Intel Xeon), summing to 8.7 min.", "r²SCAN+U+SOC single point with band energies (24 atoms, 24 k-points, bands at 14 k-points): 7.3 min on 16 vCPUs (Intel Xeon).", "r²SCAN+U+SOC single point with band energies (24 atoms, 24 k-points, with a search for the band edges over many further k-points): 52 min on 32 vCPUs (Intel Xeon).", "Together these used 57 vCPU-hours."]}}